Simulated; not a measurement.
{"formula": "AlO(OH)", "space_group": "Pmn2_1", "property": "the elastic constants, and the bulk, shear and Young's moduli", "method": {"name": "small strains, starting from the crystal as relaxed in PBE", "program": "our DFT code", "run_in": "PBE", "as_run": ["Our DFT code strained the relaxed crystal, in PBE."], "in_general": "The cell is strained slightly along each independent direction, its atoms are relaxed, and the elastic constants are read from the stresses, in the ground state's own method and magnetic order. The moduli are Hill's means for a dense polycrystal at 0 K. They say how a perfect crystal gives at first, and nothing of when it yields or breaks. Our DFT code, VASP or ABINIT gives the forces and stresses, and our own scripts fit the constants to them. Outside our DFT code they also relax the atoms, and they correct VASP's stress for its cutoff."}, "notes": ["Our DFT code strained the relaxed crystal, in PBE."], "structure": {"cell": {"a": 2.863, "b": 4.267, "c": 4.772}, "sites": [["Al", "2a", 0, 0.2231, 0], ["O", "2a", 0, 0.0018, 0.3422], ["O", "2a", 0, 0.5011, 0.6432], ["H", "2a", 0, 0.3062, 0.5159]], "relaxed_in": "PBE", "starting_structure": "a measured one from the Crystallography Open Database"}, "values": {"bulk_modulus_in_GPa": 151, "shear_modulus_in_GPa": 130, "Young's_modulus_in_GPa": 302}, "notes_on_the_results": {"notes": ["Elastic constants in GPa (atoms relaxed under strains of about 1%, x along a and y in the plane of a and b): C₁₁ = 393, C₁₂ = 67.0, C₁₃ = 97.0, C₂₂ = 302, C₂₃ = 29.5, C₃₃ = 306, C₄₄ = 149, C₅₅ = 120, C₆₆ = 116.", "A polycrystal, by Hill's mean: bulk modulus 151 GPa, shear modulus 130 GPa, Young's modulus 302 GPa, Poisson's ratio 0.17."]}, "run_times": {"this_calculation": ["Our DFT code, PBE relaxation in a fixed cell for the elastic constants, 7 runs (8 atoms, 320 k-points): from 5 s (3 steps) to 9 s (5 steps) on 4 vCPUs (AMD EPYC), summing to 57 s."]}}